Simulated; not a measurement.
{"formula": "Sc11Pt4Ga9", "space_group": "Cmmm", "property": "Bader charges", "method": {"name": "r²SCAN, with Bader's analysis of the density", "program": "our DFT code", "known_error": "In our tests on over 100 crystals, our DFT code's and VASP's mean charges of an element differed by 0.01 e in the median, and by about 0.3 e at most, in perchlorates, where our DFT code's match a calculation with all the electrons."}, "notes": ["Sites are numbered by element in the order of the structure's list, and are given only where an element's atoms differ by 0.05 e or more.", "A Bader charge is not an oxidation state: in a salt it's usually smaller, and in an alloy it also counts how the atoms share the space.", "Our own script averages the atoms' charges, and gives any maximum of the density on a bond between two like atoms of a non-metal or metalloid to those atoms.", "Electrons between the atoms, as in an electride, count as an atom's unless the density has a maximum there.", "The values leave out spin–orbit coupling."], "values": {"mean_charges_e": {"Sc": 1.49, "Pt": -1.87, "Ga": -1.0}, "charges_of_unlike_sites_e": {"Sc1": 1.41, "Sc2": 1.62, "Sc3": 1.36, "Sc4": 1.62, "Sc5": 1.46, "Ga1": -0.36, "Ga2": -1.1, "Ga3": -1.05}, "mean_basin_volumes_Å3": {"Sc": 11.6, "Pt": 25.2, "Ga": 24.0}}, "structure": {"cell": {"a": 13.315, "b": 20.102, "c": 3.323}, "sites": [["Sc", "2a", 0, 0, 0], ["Sc", "4g", 0.2999, 0, 0], ["Sc", "4i", 0, 0.1619, 0], ["Sc", "4i", 0, 0.3691, 0], ["Sc", "8p", 0.2349, 0.1743, 0], ["Pt", "8q", 0.1564, 0.3976, 0.5], ["Ga", "2c", 0.5, 0, 0.5], ["Ga", "8q", 0.1036, 0.263, 0.5], ["Ga", "8q", 0.1402, 0.072, 0.5]], "relaxed_in": "r²SCAN", "starting_structure": "a calculated one from the Alexandria database"}, "ground_state": {"method": "r²SCAN", "program": "our DFT code", "energy_above_hull_meV_per_atom": 26, "magnetic_order": "none"}, "run_times": {"this_property": ["Our DFT code, r²SCAN single point with Bader charges (24 atoms, 216 k-points): 38 s on 16 vCPUs (AMD EPYC)."]}}